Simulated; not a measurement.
{"material": "A free film of polar orthorhombic (Pmn2₁) HfO2 with (110) faces, 5 layers of cations thick, at -1.5% biaxial strain, bare", "series": ["A free film of polar orthorhombic (Pmn2₁) HfO2 with (110) faces, 5 layers of cations thick, bare. What changes is the strain.", "A free film of HfO2 with faces that come from the fluorite cube's {111}, 5 layers of cations thick, at -1.5% biaxial strain, bare. What changes is the phase and its face."], "method": "Plane-wave PAW DFT in VASP 6.6.1, with static nuclei and a 600 eV cutoff, on a neutral periodic film of Hf20O40 with 14 Å of vacuum and a dipole correction. It was cut from the crystal's r²SCAN+rVV10 structure (indexed on a cell of 3.406, 5.131 and 3.787 Å at 90.0°, 90.0° and 90.0°), with a face of 7.121 × 7.121 Å at 63.2°. Energies are on a 1×2 k-mesh that is shifted off Γ. Levels are on a 2×2 one with Γ, which can miss a band's edge, and so are HSE06's energies, as differences from r²SCAN+rVV10's. One-shot HSE06 is HSE06's energy and levels on r²SCAN+rVV10's orbitals, without self-consistency. There is no vibrational energy, substrate or electrode. The learned potential PET-MAD, with an electrostatic term of ours, relaxed 262 arrangements of a face on 1 cut between the layers of cations, with the inside held, and then 10 whole films. It also relaxed 4 starts made from the forms that like films take at another thickness or strain, in a smaller cell or in a like compound. With steps from PET-MAD, r²SCAN+rVV10 relaxed 1 structure. No larger cell was searched, and no other phase unless this film or a like one fell into it. Every atom was free, with no symmetry. The other functionals' values are single points on that structure and on its crystal's. By our own marks, a film keeps its phase if at most a twentieth of its middle layers' bonds break, as few are new, and as vectors they lie within 0.35 Å of the crystal's on average. A bond that moves by over 1.2 Å counts as broken.", "known_errors": ["r²SCAN+rVV10's bare surface energies, as means over Wulff shapes, against 17 measured on oxides, nearly all by calorimetry on powders: 28% off on average (our mark is 25%), and 7 are too large in size; the changes between them are 79% off (mark 50%), and 37 of 49 go the right way. This missed our marks. The measurements disagree too: monoclinic ZrO2 has 3.45 J/m² by its heat of solution (Radha et al., 2009), and 1.93 by that of adsorbing water (Drazin and Castro, 2015).", "r²SCAN+rVV10's shifts of the outer atoms, against 18 from diffraction on TiO2, Al2O3, MgO and ZnO: 64% off on average (our mark is 40%), and 12 are too large in size; 16 of 18 have the right sign. This missed our marks.", "The crystals' ionisation energies in HSE06, one-shot or self-consistent, against 9 from photoemission on oxides and GaN: 7% off on average (our mark is 10%), and 3 are too large in size; the changes between them are 71% off (mark 50%), and 24 of 27 go the right way. This missed our marks.", "A search with twice the effort, from another seed, found a lower form, by over 0.02 J/m², in 0 of 40 bare films that keep their phase. The largest gain was 0.00 J/m², or 0% of their mean surface energy.", "The records give the forms so found, but a film with no such start may have missed as much.", "In PBEsol, Quantum ESPRESSO's energies for each area differ from VASP's by 1.1% on average, in 82 of our bare films.", "On average over the 348 of our bare HfO2 films that had both, one-shot HSE06 differs from self-consistent HSE06 by 0.3% in the energy for each area, +0.05 eV (+0.6%) in the ionisation energy and +0.13 eV (+2.5%) in the gap.", "Another code, our DFT code, with its own PAW files, puts the polar, antipolar and tetragonal crystals' r²SCAN+rVV10 energies over the monoclinic's within 2.1 meV per cation of VASP's, and within 3.5%."], "thickness_at_the_crystal's_density_nm": 1.44, "r²SCAN+rVV10_phase": "Of the 56 bonds that its middle has as cut, it has broken 0, and it has made 0 new. As vectors they lie 0.02 Å from the crystal's. The coordination there is 6.6. So it keeps its phase.", "energies": {"about": "The film's energy over that of its crystal under the same strain, for the area of its two faces, so it's their mean.", "surface_energy_J_per_m2": {"r²SCAN+rVV10": 1.562, "r²SCAN": 1.312, "PBEsol": 1.239, "LDA": 1.485, "one-shot HSE06": 1.195, "spread_as_percent_of_the_main_value": 23}, "the_compound's_usual_phase": "monoclinic (P2₁/c)", "the_film's_energy_over_that_phase's_crystal_meV_per_cation": {"r²SCAN+rVV10": 568.0, "r²SCAN": 516.6, "PBEsol": 481.8, "LDA": 522.4, "one-shot HSE06": 489.4}, "its_own_crystal's_part_of_that_meV_per_cation": {"r²SCAN+rVV10": 126.8, "r²SCAN": 145.9, "PBEsol": 131.7, "LDA": 102.9, "one-shot HSE06": 151.9}}, "r²SCAN+rVV10_stress": {"about": "The film's stress beyond its crystal's, as the mean of its two faces. It's positive where a face would shrink, and x is along the cell's first axis.", "surface_stress_N_per_m": {"xx": 5.32, "yy": 4.63, "xy": 0.66}, "the_crystal's_own_GPa": {"xx": -5.87, "yy": -4.95, "xy": -0.92}}, "r²SCAN+rVV10_polarisation": {"cations'_mean_shift_against_the_anions_along_x_y_and_the_normal_A": {"in_the_crystal": [0.152, -0.247, 0.0], "in_the_film's_middle": [0.155, -0.252, 0.0]}, "about_that_shift": "The film's is the crystal's, plus the mean change in each middle cation's offset from the centre of the 8 anions that are its nearest in the unstrained crystal. ", "that_shift_in_the_middle_along_the_crystal's_as_percent_of_it": 102}, "levels_eV": {"the_top's_vacuum_over_the_bottom's": {"r²SCAN+rVV10": 0.0, "r²SCAN": 0.0, "PBEsol": 0.0, "LDA": 0.0}, "about_the_edges": "Against the vacuum beside each face. The film's own edges are its last filled and first empty levels, wherever in the film they lie. The crystal's edges are those of the bulk, placed by the mean potential at the middle layers' cations, so they leave out surface states and confinement.", "the_film's_own_edges": {"r²SCAN+rVV10": {"top": {"ionisation_energy": 7.05, "electron_affinity": 2.88}, "bottom": {"ionisation_energy": 7.05, "electron_affinity": 2.88}, "gap": 4.17}, "one-shot HSE06": {"top": {"ionisation_energy": 7.79, "electron_affinity": 2.39}, "bottom": {"ionisation_energy": 7.8, "electron_affinity": 2.39}, "gap": 5.4}}, "the_crystal's_edges": {"r²SCAN+rVV10": {"top": {"ionisation_energy": 7.32, "electron_affinity": 2.94}, "bottom": {"ionisation_energy": 7.32, "electron_affinity": 2.94}, "gap": 4.39}, "one-shot HSE06": {"top": {"ionisation_energy": 8.07, "electron_affinity": 2.45}, "bottom": {"ionisation_energy": 8.07, "electron_affinity": 2.45}, "gap": 5.62}}}, "r²SCAN+rVV10_structure": {"about": "Coordinations are Hoppe's effective ones, with their weighted bond lengths. An anion's charge is Bader's, with its hydrogens'. A face's anions are those down to 1.2 Å under its outer layer of cations.", "space_group_within_0.05_A": "P2_1", "its_cut_leaves_two_like_faces": true, "the_crystal": {"coordination": 6.6, "bond_A": 2.117, "bader_charge_e": 2.66, "anions": ["4 O on 3 cations at 2.08 Å, -1.32 e", "4 O on 4 cations at 2.18 Å, -1.34 e"]}, "layers_of_cations_from_the_top": {"coordination": [5.7, 6.7, 6.6, 6.7, 5.7], "bond_A": [2.107, 2.116, 2.117, 2.116, 2.107], "bader_charge_e": [2.64, 2.66, 2.66, 2.66, 2.64]}, "spacings_between_them_A": [2.852, 2.89, 2.89, 2.852], "their_changes_from_the_crystal's_percent": [-1.3, 0.0, 0.0, -1.3], "each_face's_anions_and_any_foreign_ones_inside": {"top": ["2 O on 2 cations at 2.03 Å, -1.29 e", "4 O on 3 cations at 2.13 Å, -1.33 e", "2 O on 4 cations at 2.18 Å, -1.33 e"], "bottom": ["2 O on 2 cations at 2.03 Å, -1.29 e", "4 O on 3 cations at 2.13 Å, -1.33 e", "2 O on 4 cations at 2.18 Å, -1.33 e"]}, "cell_A": [[7.121, 0.0, 0.0], [3.213, 6.355, 0.0], [0.0, 0.0, 27.4]], "fractional_positions": {"O": "0.8583 0.0113 0.7436; 0.3582 0.5113 0.7436; 0.4612 0.9699 0.7332; 0.9612 0.4699 0.7332; 0.1164 0.0995 0.6876; 0.6164 0.5995 0.6876; 0.5791 0.2193 0.6761; 0.0791 0.7194 0.6761; 0.7102 0.8459 0.6393; 0.2102 0.3459 0.6393; 0.8274 0.3094 0.6269; 0.3274 0.8095 0.6269; 0.4624 0.4487 0.5842; 0.9624 0.9487 0.5842; 0.9303 0.5622 0.5719; 0.4303 0.0622 0.5719; 0.0575 0.1913 0.5338; 0.5575 0.6913 0.5338; 0.1720 0.6597 0.5209; 0.6720 0.1597 0.5209; 0.8083 0.7959 0.4792; 0.3082 0.2959 0.4792; 0.7767 0.4104 0.4662; 0.2767 0.9104 0.4662; 0.4057 0.5376 0.4281; 0.9057 0.0376 0.4281; 0.5192 0.0055 0.4158; 0.0192 0.5055 0.4158; 0.6586 0.6405 0.3731; 0.1586 0.1405 0.3731; 0.6221 0.2577 0.3608; 0.1221 0.7577 0.3608; 0.2486 0.3887 0.3240; 0.7486 0.8887 0.3239; 0.3685 0.8515 0.3124; 0.8685 0.3515 0.3124; 0.9981 0.0067 0.2669; 0.4981 0.5067 0.2669; 0.9567 0.6096 0.2564; 0.4567 0.1096 0.2564", "Hf": "0.7900 0.7937 0.7117; 0.2900 0.2937 0.7117; 0.3141 0.7784 0.7074; 0.8141 0.2784 0.7074; 0.1451 0.1212 0.6066; 0.6451 0.6212 0.6066; 0.6504 0.1322 0.6044; 0.1504 0.6322 0.6044; 0.4894 0.4704 0.5010; 0.9894 0.9704 0.5010; 0.9976 0.4786 0.4991; 0.4976 0.9786 0.4991; 0.8358 0.8174 0.3957; 0.3358 0.3174 0.3957; 0.3468 0.8228 0.3934; 0.8468 0.3228 0.3934; 0.1896 0.1537 0.2926; 0.6896 0.6537 0.2926; 0.6743 0.1778 0.2883; 0.1743 0.6778 0.2883"}}, "run_times": ["a crystal's r²SCAN+rVV10 relaxation in VASP, with steps from PET-MAD, 2 runs (12 atoms): 437 to 554 s each on 8 vCPUs (AMD EPYC).", "a search of the faces with the learned potential PET-MAD, 2 runs (60 atoms): 207 to 363 s each on 16 vCPUs (AMD EPYC).", "a film's r²SCAN+rVV10 relaxation in VASP, with steps from PET-MAD (60 atoms): 870 s on 16 vCPUs (AMD EPYC).", "relaxations with the learned potential PET-MAD (60 atoms): 49 s on 8 vCPUs (AMD EPYC).", "a film's single points in VASP, in r²SCAN+rVV10, r²SCAN, PBEsol and the LDA, with Bader's charges by critic2 (60 atoms): 1,231 s on 16 vCPUs (AMD EPYC).", "a film's one-shot HSE06 single point in VASP, after one in r²SCAN+rVV10 (60 atoms): 1,474 s on 16 vCPUs (AMD EPYC).", "a crystal's single points in VASP, in r²SCAN+rVV10, r²SCAN, PBEsol and the LDA, with Bader's charges by critic2, 3 runs (12 atoms): 233 to 302 s each on 8 vCPUs (AMD EPYC).", "a crystal's one-shot HSE06 single point in VASP, after one in r²SCAN+rVV10, 4 runs (12 atoms): 135 to 245 s each on 8 vCPUs (AMD EPYC).", "a crystal's r²SCAN+rVV10 relaxation in VASP, with steps from PET-MAD (12 atoms): 473 s on 16 vCPUs (AMD EPYC).", "a crystal's single points in VASP, in r²SCAN+rVV10, r²SCAN, PBEsol and the LDA, with Bader's charges by critic2 (12 atoms): 176 s on 16 vCPUs (AMD EPYC)."]}